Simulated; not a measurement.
{"formula": "PtSe2", "space_group": "R-3m", "property": "Raman spectrum", "method": {"name": "harmonic modes at Γ, from force constants by displacements in r²SCAN+rVV10, and Born charges and Raman tensors by perturbation theory in r²SCAN, with Placzek's formula for a powder's areas at 532 nm and 300 K, off resonance", "program": "The DFT code, with our own scripts for the modes, their symmetries and their areas", "known_error": "In our tests on 40 insulators, half of 110 measured Raman lines were met within 1.4%, and nine in ten within 7%; the line of largest area was the one that is measured strongest in 8 of 10 crystals (whose spectra we took from memory), and no efficiency was set against a measured one."}, "notes": ["Strongest means of largest area. Widths aren't calculated, and a narrow line may stand taller.", "The values leave out spin–orbit coupling."], "caution": "Some of these results are doubtful; see the notes after them.", "structure": {"cell": {"a": 3.692, "c": 17.276}, "sites": [["Pt", "3a", 0, 0, 0], ["Se", "6c", 0, 0, 0.2568]], "relaxed_in": "r²SCAN+rVV10", "starting_structure": "a calculated one from the Open Quantum Materials Database"}, "values": {"lines_allowed_by_symmetry": 2, "strongest_line_cm-1": 178, "strongest_line_percent_of_area": 57, "strongest_line_efficiency_1e-9_per_cm_per_sr": 28000, "total_efficiency_1e-9_per_cm_per_sr": 48000, "lines": [{"frequency_cm-1": 178, "symmetry": "Eg", "area_percent_of_strongest": 100, "kinetic_energy_and_motion": "Se 100%"}, {"frequency_cm-1": 210, "symmetry": "A1g", "area_percent_of_strongest": 74, "kinetic_energy_and_motion": "Se 100%"}], "optical_modes_by_where_symmetry_allows_them": {"Raman": "A1g + Eg", "infrared": "A2u + Eu"}, "mean_electronic_permittivity": 14.42}, "ground_state": {"method": "r²SCAN+rVV10", "program": "dft", "energy_above_hull_meV_per_atom": 10, "magnetic_order": "none"}, "notes_on_the_results": {"notes": ["The line at 210 cm⁻¹ is 74% as strong as the strongest, so the calculation's error could make them change places.", "With a least direct gap of only 0.91 eV in r²SCAN+rVV10, the Raman strengths are rough, and in our test a gap of 1.2 eV gave ZnO the wrong strongest line. They grow fast as a gap narrows, so any error in the gap shows in them, and a laser of 2.33 eV that is near the real gap, or above it, gives other strengths, by resonance.", "A separate calculation of its harmonic spectrum, by frozen waves, found no imaginary mode at its own wavevectors.", "The remaining notes are on the crystal's structure and ground state.", "The crystal lies 10 meV per atom above another structure of this formula, a measured one (COD 1539198) in space group P-3m1.", "In r²SCAN+rVV10, a gap as narrow as this crystal's is often half the real one, or less."]}, "run_times": {"this_property": ["r²SCAN+rVV10 finite-difference Γ-point phonons with their ground state (3 atoms, 338 k-points): 10 s on 16 vCPUs (AMD EPYC).", "r²SCAN DFPT permittivity and Born charges with their ground state (3 atoms, 338 k-points, 1,728-point k-mesh for the density and further k-points of its own for the field's response): 81 s on 4 vCPUs (AMD EPYC).", "r²SCAN DFPT Raman tensors and χ⁽²⁾ with their ground state (3 atoms, 6×6×6 k-mesh, 17×17×17 k-mesh for the density and further k-points of its own for the field's response): 90 s on 16 vCPUs (AMD EPYC).", "Together these used 32 vCPU-minutes."]}}